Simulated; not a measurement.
{"formula": "C10H16BrCuN4Se2", "space_group": "C2/c", "property": "band gap", "method": {"name": "HSE06, without phonons or spin–orbit coupling, but for the values that name the coupling", "program": "dft", "known_error": "In our tests on crystals of molecules or rare-gas atoms, HSE06's gap was 2 to 4.6 eV narrower than our G₀W₀'s and 3.8 narrower than one measured band gap, though 0.3 above one edge of absorption."}, "notes": ["Coordinates of k are in the reciprocal axes of the conventional cell.", "The remaining notes are on the crystal's structure and ground state.", "r²SCAN binds monovalent Cu in halides too weakly against divalent Cu and the metal, by 0.3 to 0.5 eV for each Cu atom in our tests against measurement. So it makes the real CuCl, CuBr and CuI unstable, and halides with less Cu too stable."], "structure": {"cell": {"a": 9.991, "b": 10.302, "c": 14.516, "beta": 99.72}, "sites": [["N", "8f", 0.0068, 0.0947, 0.1379], ["N", "8f", 0.2069, 0.0686, 0.4168], ["H", "8f", -0.0032, 0.3008, 0.3379], ["H", "8f", 0.0868, 0.4554, 0.5822], ["H", "8f", 0.1367, 0.46, 0.4693], ["H", "8f", 0.165, -0.0081, 0.219], ["H", "8f", 0.1951, 0.0388, 0.1067], ["H", "8f", 0.1733, 0.4063, 0.0471], ["H", "8f", 0.2001, 0.1576, 0.1953], ["H", "8f", 0.2715, 0.2658, 0.4054], ["Cu", "4e", 0, 0.7607, 0.25], ["C", "8f", 0.0533, 0.2148, 0.3626], ["C", "8f", 0.0874, 0.0044, 0.395], ["C", "8f", 0.1505, 0.069, 0.1667], ["C", "8f", 0.1638, 0.5116, 0.0426], ["C", "8f", 0.1874, 0.1986, 0.3961], ["Se", "8f", 0.0598, 0.1744, 0.9038], ["Br", "4e", 0, 0.5277, 0.25]], "relaxed_in": "r²SCAN+rVV10", "starting_structure": "a measured one from the Crystallography Open Database"}, "values": {"band_gap_eV": 4.21, "gap_type": "direct", "valence_top_at": "zone-boundary point k = (0.5, 0.5, 0)", "conduction_bottom_at": "zone-boundary point k = (0.5, 0.5, 0)", "least_direct_gap_eV": 4.21, "band_gap_with_spin_orbit_eV": 4.19}, "ground_state": {"method": "r²SCAN+rVV10", "program": "dft", "energy_above_hull_meV_per_atom": 188, "band_gap_eV": 3.13, "magnetic_order": "none"}, "notes_on_the_results": {"notes": ["The gap with spin–orbit coupling is HSE06's, less the 0.02 eV that the coupling takes from the gap in r²SCAN on this structure.", "The remaining notes are on the crystal's structure and ground state.", "Its volume ends 5% smaller than in the measured structure from which it began. The calculation leaves out thermal and zero-point expansion."]}, "run_times": {"this_property": ["HSE06 single point with band energies (68 atoms, 9 k-points, bands at 5 k-points): 37 s on 16 vCPUs (Intel Xeon).", "r²SCAN single point, 2 runs (68 atoms): 12 s (16 k-points) and 31 s (60 k-points) on 16 vCPUs (Intel Xeon).", "r²SCAN single point with band energies, 3 runs (68 atoms, 16 k-points): from 16 s (bands at 15 k-points) to 42 s (bands at 51 k-points) on 16 vCPUs (Intel Xeon), summing to 92 s.", "r²SCAN+SOC single point with band energies (68 atoms, 16 k-points, with a search for the band edges over many further k-points): 46 s on 16 vCPUs (Intel Xeon).", "Together these used 58 vCPU-minutes.", "Of these, the runs added for a study of the band edges with spin–orbit coupling (methods run: r²SCAN, r²SCAN+SOC) used 48 vCPU-minutes.", "A calculation may also rest on runs that weren't added for it."]}}